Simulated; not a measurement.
{"formula": "Rb2MnSe2", "space_group": "Ibam", "property": "altermagnetism and spin splitting", "method": {"name": "r²SCAN+rVV10", "program": "dft", "known_error": "Its classing of a given order agreed with a second analysis for all 137 antiferromagnets in our tests, so it is as sure as the calculated order and structure."}, "notes": ["These values belong to the calculated collinear order, which may well not be the real one, and another order would have others.", "The remaining notes are on the crystal's structure and ground state.", "Without a U, the gap in r²SCAN+rVV10 of a compound with moments on an open d shell can be several times too narrow.", "r²SCAN+rVV10 can choose the wrong magnetic order, or give one to a crystal that really has none."], "structure": {"cell": {"a": 7.274, "b": 13.673, "c": 6.466}, "sites": [["Rb", "8j", 0.1624, 0.3532, 0], ["Mn", "4a", 0, 0, 0.25], ["Se", "8j", 0.1888, 0.1023, 0]], "relaxed_in": "r²SCAN+rVV10", "starting_structure": "a measured one from the Crystallography Open Database"}, "values": {"is_altermagnet": false, "largest_spin_moment_within_a_sphere_μB": 4.19}, "ground_state": {"method": "r²SCAN+rVV10", "program": "dft", "energy_above_hull_meV_per_atom": 0, "magnetic_order": "antiferromagnetic"}, "notes_on_the_results": {"notes": ["In the calculated order, spins are opposed in all of the Mn–Mn pairs at 3.23 Å. The real crystal's pattern can be another.", "It isn't an altermagnet, since an inversion takes one spin's atoms to the other's, which makes the two spins' bands the same at every k-point. None of the orders that were searched is one."]}}